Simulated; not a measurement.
{"formula": "Rb3NbF6", "space_group": "P-1", "property": "effective masses", "method": {"name": "r²SCAN without spin–orbit coupling or phonons, as the bare bands' conductivity masses, averaged over each edge's carriers at 300 K", "program": "The DFT code and BoltzTraP2 26.3.1"}, "notes": ["A carrier's mass is the harmonic mean over directions.", "The distance to the next band is the least at one k-point, among the states within 0.1 eV of the edge.", "A density-of-states mass is that of one band with both spins which would hold as many carriers.", "The moments are held in their order, which a real crystal may have lost at 300 K. Another order, even of nearly the same energy, can halve or double a heavy mass.", "Values are capped at 50 mₑ. A heavier mass is only rough, and the interpolation's noise can make it far too light.", "Coordinates of k are in the reciprocal axes of the conventional cell.", "The remaining notes are on the crystal's structure and ground state.", "r²SCAN can choose the wrong magnetic order, or give one to a crystal that really has none."], "caution": "Some of these results are doubtful; see the notes after them.", "values": {"electron_mass_mₑ": "over 50", "electron_masses_by_direction_mₑ": {"at 3° from [1−10]": "over 50", "at 3° from c": "over 50", "at 6° from [11−1]": "over 50"}, "electron_density_of_states_mass_mₑ": 19, "effective_density_of_conduction_states_at_300_K_per_cm3": 2.1e+21, "conduction_bottom_at": "Γ", "distance_to_the_next_conduction_band_of_its_spin_eV": 0.53, "distance_to_the_conduction_bottom_of_the_other_spin_eV": 0.53, "hole_mass_mₑ": "over 50", "hole_masses_by_direction_mₑ": {"at 9° from b": 49, "at 5° from the normal to the bc plane": "over 50", "at 16° from the normal to the ab plane": "over 50"}, "hole_density_of_states_mass_mₑ": 28, "effective_density_of_valence_states_at_300_K_per_cm3": 3.7e+21, "valence_top_at": "zone-boundary point k = (0.5, 0.5, 0)", "distance_to_the_next_valence_band_of_its_spin_eV": 0.0, "distance_to_the_valence_top_of_the_other_spin_eV": "over 3"}, "structure": {"cell": {"a": 6.297, "b": 6.519, "c": 6.608, "alpha": 62.46, "beta": 61.92, "gamma": 59.59}, "sites": [["Rb", "1a", 0, 0, 0], ["Rb", "2i", 0.244, 0.2494, 0.2706], ["Nb", "1h", 0.5, 0.5, 0.5], ["F", "2i", 0.2158, 0.7947, 0.3509], ["F", "2i", 0.31, 0.6057, 0.8104], ["F", "2i", 0.332, 0.2264, 0.663]], "relaxed_in": "r²SCAN", "starting_structure": "a calculated one from the Alexandria database"}, "ground_state": {"method": "r²SCAN", "program": "dft", "energy_above_hull_meV_per_atom": 47, "magnetic_order": "ferromagnetic", "kind_of_order_is_decided_in_this_method": false}, "notes_on_the_results": {"notes": ["The conduction band comes within 0.02 eV of its bottom at the zone-boundary point k = (0.5, 0.5, 0) too.", "Electrons, whose edge lies at Γ: 78 mₑ at 3° from [1−10], 110 at 3° from c and 980 at 6° from [11−1], with a harmonic mean of 130. Their band comes within 0.02 eV of that edge at the zone-boundary point k = (0.5, 0.5, 0), where the gap counts as direct. Their density-of-states mass, that of one band with both spins which would hold as many carriers as all their valleys do, is 19.4 mₑ. At the edge's own wavevector, the next band of its spin lies 0.53 eV higher. Among the states within 0.1 eV of the edge, that vertical distance is no smaller. The other spin's edge lies about 0.53 eV higher.", "Holes, whose edge lies at the zone-boundary point k = (0.5, 0.5, 0): 48.6 mₑ at 9° from b, 87 at 5° from the normal to the bc plane and 170 at 16° from the normal to the ab plane, with a harmonic mean of 79. Their density-of-states mass, that of one band with both spins which would hold as many carriers as all their valleys do, is 27.8 mₑ. At the edge's own wavevector, the next band of its spin lies 0.04 eV lower. Among the states within 0.1 eV of the edge, that vertical distance falls to zero. The other spin's edge lies about 5.68 eV lower.", "The gap of these bands, 0.91 eV, is well under HSE06's, 2.40, so their edges may be other states than the real ones, or have other shapes.", "The remaining notes are on the crystal's structure and ground state.", "The magnetic order is undecided, since the lowest states are too close to rank with confidence.", "Without a U, the gap in r²SCAN of a compound with moments on an open d shell can be several times too narrow."], "on_the_method": {"known_error": "We have no test on magnets or on bands as narrow as its electrons' and holes', whose masses depend strongly on the functional, and whose real carriers often hop as small polarons."}}, "run_times": {"this_property": ["r²SCAN single point with band energies, 5 runs (10 atoms, 6×6×6 k-mesh, spin-polarised): from 19 s (bands at 1 k-point) to 36 s (bands at 320 k-points) on 16 vCPUs (Intel Xeon), summing to 2.4 min.", "BoltzTraP2, band interpolation and Boltzmann transport (10 atoms, 3 bands, 162 irreducible k-points): 3 s on 4 vCPUs (Intel Xeon).", "Together these used 38 vCPU-minutes."]}}